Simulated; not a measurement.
{"formula": "TmNi4In", "space_group": "F-43m", "property": "plasma frequency and Fermi velocity", "method": {"name": "r²SCAN", "program": "Our DFT code and BoltzTraP2 26.3.1", "known_error": "In our tests on 28 metals, its plasma frequencies missed the measured ones by 13% in the median and were mostly too high, most of all in the magnets Fe and FeSn, at 1.7 and 2.6 times the measured."}, "notes": ["BoltzTraP2 interpolated the bands from 104 irreducible k-points. The sums over the Fermi surface are at 300 K, without spin–orbit coupling. The plasma frequency is Drude's, unscreened. All electrons are taken to have one mean free path λ, which isn't calculated. Correlations that make electrons heavier are left out.", "The remaining notes are on the crystal's structure and ground state.", "Tm is calculated as trivalent, with its 4f electrons held in the core, so their moment and levels are left out. Its PAW file is pslibrary's, regenerated with an added f projector that was set by agreement with VASP."], "structure": {"cell": {"a": 6.934}, "sites": [["Tm", "4a", 0, 0, 0], ["Ni", "16e", 0.6241, 0.6241, 0.6241], ["In", "4c", 0.25, 0.25, 0.25]], "relaxed_in": "r²SCAN", "starting_structure": "a measured one from the Crystallography Open Database"}, "values": {"plasma_frequency_eV": 3.5, "rms_fermi_velocity_1e5_m_per_s": 2.98, "resistivity_times_mean_free_path_1e-16_ohm_m2": 12.5}, "ground_state": {"method": "r²SCAN", "program": "our DFT code", "energy_above_hull_meV_per_atom": 0, "magnetic_order_without_4f_moments": "none"}, "notes_on_the_results": {"notes": ["On their own k-mesh, these sums have 0.73 states per eV and atom at the Fermi level."]}, "run_times": {"this_property": ["Our DFT code, r²SCAN single point with band energies, 3 runs (6 atoms, 8×8×8 k-mesh): from 8 s (bands at 45 k-points) to 34 s (bands at 320 k-points) on 4 vCPUs (AMD EPYC), summing to 64 s.", "BoltzTraP2, band interpolation and Boltzmann transport, 2 runs (6 atoms, 4 bands): 4 s (45 irreducible k-points) and 4 s (104 irreducible k-points) on 4 vCPUs (AMD EPYC).", "Together these used 4.8 vCPU-minutes."]}}